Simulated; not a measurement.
{"formula": "ScRhSb2", "space_group": "P-3m1", "property": "Bader charges", "method": {"name": "r²SCAN, with Bader's analysis of the density", "program": "our DFT code", "known_error": "In our tests on over 100 crystals, our DFT code's and VASP's mean charges of an element differed by 0.01 e in the median, and by about 0.3 e at most, in perchlorates, where our DFT code's match a calculation with all the electrons."}, "notes": ["A Bader charge is not an oxidation state: in a salt it's usually smaller, and in an alloy it also counts how the atoms share the space.", "Our own script averages the atoms' charges, and gives any maximum of the density on a bond between two like atoms of a non-metal or metalloid to those atoms.", "Electrons between the atoms, as in an electride, count as an atom's unless the density has a maximum there.", "The values leave out spin–orbit coupling."], "structure": {"cell": {"a": 4.196, "c": 5.825}, "sites": [["Sc", "1a", 0, 0, 0], ["Rh", "1b", 0, 0, 0.5], ["Sb", "2d", "1/3", "2/3", 0.2932]], "relaxed_in": "r²SCAN", "starting_structure": "a calculated one from the Open Quantum Materials Database"}, "values": {"mean_charges_e": {"Sc": 1.55, "Rh": -0.71, "Sb": -0.42}, "mean_basin_volumes_Å3": {"Sc": 12.0, "Rh": 19.5, "Sb": 28.7}}, "ground_state": {"method": "r²SCAN", "program": "our DFT code", "energy_above_hull_meV_per_atom": 65, "magnetic_order": "none"}, "run_times": {"this_property": ["Our DFT code, r²SCAN single point with Bader charges (4 atoms, 2,916 k-points): 22 s on 4 vCPUs (AMD EPYC)."]}}